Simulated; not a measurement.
{"formula": "ScRh6P4", "space_group": "P-6", "property": "surface energy and work function", "of": {"face": "(1 0 -1 0)", "terminations": ["Rh, with P at 1.17 Å beneath it as cut", "Rh, with Rh at 0.46 Å and P at 1.24 Å beneath it as cut"]}, "method": {"name": "r²SCAN on a slab", "program": "dft", "known_error": "In our r²SCAN tests, work functions were 0.2 eV too low on average and up to 0.7 (37 faces of 16 crystals), and five elements' mean surface energies within 21% of measurement; compounds' are untested."}, "notes": ["The surface stress is rough: in our test on one face of a metal, it went from 0.8 to 1.9 N/m with the mesh and the thickness.", "The cut breaks 31.3 Rh–Rh (2.80 to 2.90 Å), 23.4 Rh–P (2.32 to 2.74 Å) and 3.9 Sc–Rh (3.23 Å) bonds per nm², for the two new faces together.", "The slab's two sides differ, so its energy and stress are their means, and any pair of numbers is in the order of the terminations.", "The slab is bare and stoichiometric. A learned potential (PET-OMat) chose its cut and starting positions, from which r²SCAN relaxed it, with its middle held. A reconstruction may have been missed, and no other thickness was tried."], "caution": "The crystal's structure or ground state is in some doubt; see the notes after the results.", "values": {"mean_surface_energy_J_per_m2": 1.57, "work_function_eV": [4.37, 4.71], "mean_tensile_surface_stress_averaged_over_directions_N_per_m": 1.3, "outer_atoms_move_out_from_slab_middle_A": [{"Rh": -0.34}, {"Rh": -0.32}]}, "structure": {"cell": {"a": 6.949, "c": 3.683}, "sites": [["Sc", "1a", 0, 0, 0], ["Rh", "3j", 0.4947, 0.066, 0], ["Rh", "3k", 0.1738, 0.7842, 0.5], ["P", "1c", "1/3", "2/3", 0], ["P", "3k", 0.3649, 0.1703, 0.5]], "relaxed_in": "r²SCAN", "starting_structure": "a calculated one from the Materials Project", "slab": {"atoms": 22, "thickness_A": 12.0, "surface_cell": {"a": 3.68, "b": 6.95, "gamma": 90.0}}}, "ground_state": {"method": "r²SCAN", "program": "dft", "energy_above_hull_meV_per_atom": 46, "magnetic_order": "none"}, "notes_on_the_results": {"notes": ["Another cut of this face gives 1.55 J/m², as the mean of its two sides.", "The remaining notes are on the crystal's structure and ground state.", "Learned potentials relaxed some other structures of this formula and put them higher, and DFT didn't calculate them, so one may still be lower."]}, "run_times": {"this_property": ["The learned potential PET-OMat, first guess at the structure, which DFT may not use (11 atoms): 8 s on 4 vCPUs (Intel Xeon).", "The learned potential PET-OMat, screening and relaxations of candidate slabs, 3 runs (at most 112 atoms): from 28 s (1 face) to 4.8 min (12 faces) on 16 vCPUs (AMD EPYC), summing to 6.3 min.", "r²SCAN relaxation in a fixed cell, 3 runs (cell with vacuum): from 53 s (33 atoms, 36 k-points, 7 steps) to 2.0 min (55 atoms, 24 k-points, 7 steps) on 16 vCPUs (Intel Xeon), summing to 4.3 min.", "r²SCAN relaxation in a fixed cell (22 atoms, 60 k-points, cell with vacuum, 7 steps): 3.3 min on 4 vCPUs (Intel Xeon 6975P-C).", "r²SCAN single point, 5 runs: from 11 s (11 atoms, 1,152 k-points) to 4.4 min (55 atoms, 48 k-points, cell with vacuum) on 16 vCPUs, summing to 7.8 min.", "r²SCAN single point, 3 runs: from 1.8 min (11 atoms, 1,320 k-points) to 4.9 min (11 atoms, 1,344 k-points) on 4 vCPUs (Intel Xeon), summing to 8.8 min.", "Together these used 5.7 vCPU-hours.", "These runs were for 4 cuts of its faces together."]}}